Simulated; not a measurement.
{"formula": "Na2TlSbS4", "space_group": "P-42_1c", "property": "orbital make-up of the electronic states", "method": {"name": "r²SCAN+rVV10, with Löwdin's projections of the states", "program": "our DFT code", "known_error": "In our tests on 61 crystals, our DFT code and VASP agreed within 0.05 eV on a centre and 1 point on a share nine times in ten, but another choice of orbitals often changes a share by 10 to 60% of itself, and typically moves a centre by 0.1 eV, or by 0.3 for an early metal's d and 0.7 for a metal's p."}, "notes": ["Our DFT code projects the states on free atoms' orbitals, made orthogonal by Löwdin's method, and our own script averages over energy, so counts and shares are approximate.", "A shell's centre is the mean energy of the middle 80% of its filled states, over all its element's atoms, and its marks are the means around their 10% and 90% points. Its count includes its share of the bonds, so a formally empty shell has one too.", "Energies are from the valence-band top, and states are counted down to −17 eV. A shell may have gaps between its marks, so its centre is a mean and needn't be a level. Weight in a distant band can pull a mark far out, and the centre too.", "The shares of the highest filled and the lowest empty state are means over any states that are degenerate with them. Those within 0.3 eV can differ, since a flatter band nearby can outweigh that state.", "The rest of the states lies in shells that aren't named, such as most elements' outer s, or in no orbital, as between the atoms. Most metals' empty p shells aren't projected on, so their neighbours' counts and shares take in part of that weight.", "These states are calculated without spin–orbit coupling, which would split Sb 5p and Tl 6p.", "The remaining notes are on the crystal's structure and ground state.", "The gap in r²SCAN+rVV10 is typically 20 to 30% too narrow, by our tests."], "structure": {"cell": {"a": 7.041, "c": 7.886}, "sites": [["Na", "4d", 0, 0.5, 0.104], ["Tl", "2a", 0, 0, 0], ["Sb", "2b", 0, 0, 0.5], ["S", "8e", 0.1682, 0.226, 0.3411]], "relaxed_in": "r²SCAN+rVV10", "starting_structure": "a calculated one, made by putting other elements into a structure from the Materials Project or the Crystallography Open Database and relaxing it with the learned potential PET-OMat"}, "values": {"filled_shells": {"Tl 6s": {"electrons_per_atom": 1.9, "centre_eV": -3.77, "lower_mark_eV": -5.1, "upper_mark_eV": -0.4}, "Tl 6p": {"electrons_per_atom": 1.0, "centre_eV": null, "lower_mark_eV": null, "upper_mark_eV": -1.1}, "Sb 5s": {"electrons_per_atom": 1.3, "centre_eV": -10.55, "lower_mark_eV": -13.9, "upper_mark_eV": -7.5}, "Sb 5p": {"electrons_per_atom": 2.5, "centre_eV": null, "lower_mark_eV": null, "upper_mark_eV": -3.0}, "S 3p": {"electrons_per_atom": 4.8, "centre_eV": -1.81, "lower_mark_eV": -4.6, "upper_mark_eV": -0.6}}, "shares_within_0.3_eV_of_the_valence_band_top_percent": {"S 3p": 74, "Tl 6s": 21, "Tl 6p": 1, "Sb 5p": 1, "the rest": 2}, "shares_within_0.3_eV_of_the_conduction_band_bottom_percent": {"S 3p": 56, "Sb 5s": 26, "Tl 6p": 8, "Sb 5p": 1, "the rest": 9}, "shares_of_the_highest_filled_state_percent": {"S 3p": 63, "Tl 6s": 31, "Sb 5s": 2, "the rest": 4}, "shares_of_the_lowest_empty_state_percent": {"S 3p": 51, "Sb 5s": 26, "Tl 6p": 12, "Sb 5p": 1, "the rest": 9}}, "ground_state": {"method": "r²SCAN+rVV10", "program": "our DFT code", "energy_above_hull_meV_per_atom": 0, "magnetic_order": "none"}, "notes_on_the_results": {"notes": ["Part of Tl 6p lies far down, among the s bands, which pull its lower mark down to −12.5 eV, and can pull its centre too, which comes out at −3.83 eV, so neither is given as a value.", "Part of Sb 5p lies far down, among the s bands, which pull its lower mark down to −12.1 eV, and can pull its centre too, which comes out at −5.93 eV, so neither is given as a value."]}, "run_times": {"this_property": ["Our DFT code, r²SCAN+rVV10 single point with density of states (16 atoms, 4×4×4 k-mesh, 448-point k-mesh for the density of states): 38 s on 16 vCPUs (Intel Xeon)."]}}